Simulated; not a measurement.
{"material": "HfO2 with Gd on 3.12% of the cation sites and F on 1.56% of the anion sites, stress-free", "series": ["Fluorite oxides with 1 Gd on cation sites and 1 F on anion sites, in a cell of 32 formula units, stress-free: the host changes", "HfO2 with 1 X on cation sites and 1 F on anion sites, in a cell of 32 formula units, stress-free: the element X changes", "HfO2 with n Gd on cation sites and n F on anion sites, in a cell of 32 formula units, stress-free: the number n changes"], "method": "Plane-wave PAW DFT in our DFT code, with static nuclei, in a neutral periodic cell of 32 formula units, Hf31GdO63F. Structures were searched with the learned potential PET-MAD, which also proposed the steps, and relaxed on r²SCAN+rVV10's forces at the k-point (¼, ¼, ¼). Values in r²SCAN, PBEsol and LDA are each relaxed again in that functional, on its own lattice, and HSE06's are single points on the r²SCAN+rVV10 structures. Energies, gaps and charges are taken on four k-points that include Γ, after a search for lower electronic states, which also tries spin in the main method, and in the others if the gap is narrow. A gap is between the last filled and the first empty level there, a defect's included. The smooth cutoff is centred at 570 eV, or 510 eV in HSE06. The cell's edges are free and its angles held, but for the monoclinic phase's own. The polar phase's long axis is a, its polar and spacer layers alternate along b, and its polar axis is c. Space groups are those of the pure oxides. Each phase was tested for a plateau by relaxing its atoms further, towards 0.001 eV/Å, and then its cell if they moved, and any fall of over 0.5 meV per formula unit was kept. The cations are in one fixed quasi-random arrangement. The 4f shell of Gd is held in the core. Coordinations are Hoppe's effective ones, with their weighted bond lengths. PET-MAD tried each compensating vacancy or guest anion on each site in turn, separately in each stress-free phase. The search for the tetragonal phase leans against forms in which Hf and Zr lose their eighth bond, and of two searches for a sevenfold phase, one that keeps it whole is preferred to one that half collapses. Two cells' levels are lined up by the mean electrostatic potential at their O atoms. There is no vibrational, surface or interface energy.", "known_errors": ["The checks against measurements give mean differences, for r²SCAN+rVV10 unless another method is named. Our marks were set beforehand. A value's is in brackets, and changes between compositions or stresses have to be within 50% of their size, with 80% going the right way.", "The polar phase's lattice constants, against measured ones of HfO2 with Ce, Y or Zr and of ZrO2: 0.6% off on 16 values (mark 1%). This met our marks.", "The HSE06 gap, against a film of Hf0.5Zr0.5O2: 6% too high on 1 value (mark 10%). This met our marks.", "The tetragonal phase's energy over the monoclinic's at 0 K, against the heats of that change in hot HfO2 and ZrO2: 28% too high on 2 values (mark 30%); the change is 98% off. This missed our marks.", "Whether the dopants with which one lab found a high remanent polarisation (Y, La, Sr, Ba, Nd, Sm and Er) favour polar over monoclinic HfO2, at 6.25%, more than those with a low one (Al, Ga, In, Mg, Co and Ni): 42 of 42 pairs go the right way. This met our marks. The order within either group wasn't tested.", "Which way HfO2's phases move with more Y, Sr, Ba, Mg or Ce, against experiment: 5 of 6 go the right way. This met our marks. The wrong one is Mg's.", "Other dopants weren't checked, nor the effects of vacancies or strain.", "VASP's r²SCAN+rVV10 differs by 6% on 23 energies (of 36 meV per formula unit on average).", "In undoped crystals, on 33 energies (of 47 meV per formula unit on average), the differences from the RPA are 6% for r²SCAN+rVV10, 33% for r²SCAN, 13% for PBEsol, 35% for LDA and 50% for HSE06.", "A doped cell's stress-free phases are searched twice, the second time harder. So a lower form may remain.", "Another quasi-random arrangement of the dopants changed 84 energies between phases by 24% on average, and 28 meV per formula unit at most."], "doubts": ["Some of these results are doubtful; see the notes after them."], "energy_over_the_polar_phase_meV_per_formula_unit": {"monoclinic (P2₁/c)": {"r²SCAN+rVV10": -39.6, "r²SCAN": -56.9, "PBEsol": -56.5, "LDA": -45.1, "HSE06": -64.9, "methods_agree_on_the_sign": "yes"}, "antipolar orthorhombic (Pbca)": {"r²SCAN+rVV10": -18.1, "r²SCAN": -14.3, "PBEsol": -15.1, "LDA": -17.1, "HSE06": -11.7, "methods_agree_on_the_sign": "yes"}, "tetragonal (P4₂/nmc)": {"r²SCAN+rVV10": 77.9, "PBEsol": 72.1, "LDA": 65.2, "HSE06": 74.0, "methods_agree_on_the_sign": "yes among these, but there is no value in r²SCAN"}, "non-polar orthorhombic (Pbcn)": {"r²SCAN+rVV10": 71.5, "r²SCAN": 26.6, "PBEsol": 67.3, "LDA": 127.3, "HSE06": 1.6, "methods_agree_on_the_sign": "too close to tell"}}, "lowest_of_these": {"r²SCAN+rVV10": "monoclinic", "r²SCAN": "monoclinic", "PBEsol": "monoclinic", "LDA": "monoclinic", "HSE06": "monoclinic"}, "changes": {"from": "HfO2, stress-free", "the monoclinic (P2₁/c) phase's energy over the polar phase's, in meV per formula unit": {"r²SCAN+rVV10": 4.6, "r²SCAN": 4.8, "PBEsol": 4.3, "LDA": 4.5, "HSE06": 4.4, "methods_agree_on_the_sign": "yes"}, "the antipolar orthorhombic (Pbca) phase's energy over the polar phase's, in meV per formula unit": {"r²SCAN+rVV10": 1.7, "r²SCAN": 1.7, "PBEsol": 1.6, "LDA": 1.5, "HSE06": 1.7, "methods_agree_on_the_sign": "too close to tell"}, "the tetragonal (P4₂/nmc) phase's energy over the polar phase's, in meV per formula unit": {"r²SCAN+rVV10": -3.4, "PBEsol": -3.2, "LDA": -3.1, "HSE06": -3.2, "methods_agree_on_the_sign": "yes among these, but there is no value in r²SCAN"}, "the non-polar orthorhombic (Pbcn) phase's energy over the polar phase's, in meV per formula unit": {"r²SCAN+rVV10": 5.6, "r²SCAN": 6.2, "PBEsol": 4.7, "LDA": 4.3, "HSE06": 5.7, "methods_agree_on_the_sign": "yes"}, "the polar phase's gap, in eV": {"r²SCAN+rVV10": -0.04, "r²SCAN": -0.03, "PBEsol": -0.03, "LDA": -0.03, "HSE06": -0.03, "methods_agree_on_the_sign": "too close to tell"}, "the polar phase's last filled and first empty levels, in eV": {"HSE06": [-0.01, -0.05]}}, "phases": {"polar orthorhombic (Pca2₁)": {"search": "PET-MAD relaxed 91 starts, of which 91 kept this phase, and r²SCAN+rVV10 refined 9.", "r²SCAN+rVV10": {"a_b_c_A": [5.242, 5.031, 5.059], "volume_per_cation_site_A3": 33.36, "by_element": {"Gd": {"coordination": 6.9, "bond_A": 2.273, "bader_charge_e": 2.22}, "Hf": {"coordination": 6.8, "bond_A": 2.132, "bader_charge_e": 2.73}, "O": {"coordination": 3.4, "bond_A": 2.133, "bader_charge_e": -1.37}, "F": {"coordination": 3.0, "bond_A": 2.197, "bader_charge_e": -0.82}}, "mean_anion_shifts_from_fluorite_A": {"tetragonal_along_a": 0.352, "polar_along_c": 0.285, "antipolar_along_c": 0.285}, "rms_shift_from_the_pure_phase_A": 0.06}, "r²SCAN": {"a_b_c_A": [5.258, 5.044, 5.075]}, "PBEsol": {"a_b_c_A": [5.239, 5.031, 5.057]}, "LDA": {"a_b_c_A": [5.192, 4.99, 5.013]}, "gap_eV": {"r²SCAN+rVV10": 4.94, "r²SCAN": 4.95, "PBEsol": 4.35, "LDA": 4.34, "HSE06": 6.11}, "lowest_sites_found": [{"what": "F", "bonded_sites": ["Gd", "Hf", "Hf"], "nearest_dopant_A": 2.0}]}, "monoclinic (P2₁/c)": {"search": "PET-MAD relaxed 91 starts, of which 91 kept this phase, and r²SCAN+rVV10 refined 10.", "r²SCAN+rVV10": {"a_b_c_A": [5.271, 5.105, 5.194], "angles_deg": [90.0, 90.0, 99.2], "volume_per_cation_site_A3": 34.5, "by_element": {"Gd": {"coordination": 6.9, "bond_A": 2.265, "bader_charge_e": 2.21}, "Hf": {"coordination": 6.7, "bond_A": 2.127, "bader_charge_e": 2.72}, "O": {"coordination": 3.4, "bond_A": 2.13, "bader_charge_e": -1.36}, "F": {"coordination": 2.9, "bond_A": 2.186, "bader_charge_e": -0.8}}}, "r²SCAN": {"a_b_c_A": [5.307, 5.13, 5.191], "angles_deg": [90.0, 90.0, 99.4]}, "PBEsol": {"a_b_c_A": [5.283, 5.112, 5.186], "angles_deg": [90.0, 90.0, 99.5]}, "LDA": {"a_b_c_A": [5.227, 5.064, 5.15], "angles_deg": [90.0, 90.0, 99.5]}, "gap_eV": {"r²SCAN+rVV10": 4.61, "r²SCAN": 4.62, "PBEsol": 4.0, "LDA": 3.97, "HSE06": 5.73}, "last_filled_and_first_empty_levels'_shifts_from_the_polar_phase_eV": {"HSE06": [0.03, -0.34]}, "lowest_sites_found": [{"what": "F", "bonded_sites": ["Gd", "Hf", "Hf"], "nearest_dopant_A": 2.0}]}, "antipolar orthorhombic (Pbca)": {"search": "PET-MAD relaxed 91 starts, of which 91 kept this phase, and r²SCAN+rVV10 refined 11.", "r²SCAN+rVV10": {"a_b_c_A": [5.23, 5.004, 5.063], "volume_per_cation_site_A3": 33.13, "by_element": {"Gd": {"coordination": 7.0, "bond_A": 2.274, "bader_charge_e": 2.22}, "Hf": {"coordination": 6.8, "bond_A": 2.135, "bader_charge_e": 2.73}, "O": {"coordination": 3.4, "bond_A": 2.135, "bader_charge_e": -1.37}, "F": {"coordination": 3.0, "bond_A": 2.206, "bader_charge_e": -0.82}}}, "r²SCAN": {"a_b_c_A": [5.24, 5.02, 5.078]}, "PBEsol": {"a_b_c_A": [5.228, 5.004, 5.061]}, "LDA": {"a_b_c_A": [5.186, 4.962, 5.016]}, "gap_eV": {"r²SCAN+rVV10": 4.86, "r²SCAN": 4.84, "PBEsol": 4.25, "LDA": 4.25, "HSE06": 6.02}, "last_filled_and_first_empty_levels'_shifts_from_the_polar_phase_eV": {"HSE06": [-0.12, -0.2]}, "lowest_sites_found": [{"what": "F", "bonded_sites": ["Gd", "Hf", "Hf"], "nearest_dopant_A": 2.0}]}, "tetragonal (P4₂/nmc)": {"search": "PET-MAD relaxed 91 starts, of which 90 kept this phase, and r²SCAN+rVV10 refined 17.", "r²SCAN+rVV10": {"a_b_c_A": [5.189, 5.062, 5.061], "volume_per_cation_site_A3": 33.23, "by_element": {"Gd": {"coordination": 7.6, "bond_A": 2.305, "bader_charge_e": 2.23}, "Hf": {"coordination": 6.5, "bond_A": 2.137, "bader_charge_e": 2.74}, "O": {"coordination": 3.3, "bond_A": 2.14, "bader_charge_e": -1.37}, "F": {"coordination": 3.2, "bond_A": 2.254, "bader_charge_e": -0.82}}, "rms_shift_from_the_pure_phase_A": 0.08, "share_of_Hf_and_Zr_with_eight_bonds_of_those_that_vacancies_allow": 1}, "PBEsol": {"a_b_c_A": [5.181, 5.059, 5.059]}, "LDA": {"a_b_c_A": [5.112, 5.017, 5.017]}, "gap_eV": {"r²SCAN+rVV10": 5.15, "PBEsol": 4.53, "LDA": 4.44, "HSE06": 6.31}, "last_filled_and_first_empty_levels'_shifts_from_the_polar_phase_eV": {"HSE06": [-0.11, 0.09]}, "lowest_sites_found": [{"what": "F", "bonded_sites": ["Gd", "Hf", "Hf", "Hf"], "nearest_dopant_A": 2.1}]}, "non-polar orthorhombic (Pbcn)": {"search": "PET-MAD relaxed 91 starts, of which 91 kept this phase, and r²SCAN+rVV10 refined 11.", "r²SCAN+rVV10": {"a_b_c_A": [5.712, 4.925, 5.211], "volume_per_cation_site_A3": 36.65, "by_element": {"Gd": {"coordination": 5.7, "bond_A": 2.251, "bader_charge_e": 2.24}, "Hf": {"coordination": 5.8, "bond_A": 2.081, "bader_charge_e": 2.74}, "O": {"coordination": 2.9, "bond_A": 2.082, "bader_charge_e": -1.37}, "F": {"coordination": 2.8, "bond_A": 2.228, "bader_charge_e": -0.82}}}, "r²SCAN": {"a_b_c_A": [5.746, 4.925, 5.232]}, "PBEsol": {"a_b_c_A": [5.717, 4.926, 5.208]}, "LDA": {"a_b_c_A": [5.638, 4.906, 5.153]}, "gap_eV": {"r²SCAN+rVV10": 5.41, "r²SCAN": 5.36, "PBEsol": 4.78, "LDA": 4.85, "HSE06": 6.57}, "last_filled_and_first_empty_levels'_shifts_from_the_polar_phase_eV": {"HSE06": [-0.38, 0.08]}, "lowest_sites_found": [{"what": "F", "bonded_sites": ["Gd", "Hf", "Hf"], "nearest_dopant_A": 2.1}]}}, "r²SCAN+rVV10_structure_of_the_polar_phase": {"cell_A": [[10.484, 0.0, 0.0], [0.0, 10.062, 0.0], [0.0, 0.0, 10.118]], "fractional_positions": {"Gd": "0.0153 0.0134 0.0038", "Hf": "0.0168 0.0088 0.5003; 0.9844 0.2442 0.2520; 0.9843 0.2415 0.7500; 0.0159 0.5094 0.0004; 0.0180 0.5073 0.4972; 0.9839 0.7415 0.2521; 0.9864 0.7331 0.7389; 0.2349 0.0099 0.2531; 0.2342 0.0086 0.7499; 0.2670 0.2413 0.9992; 0.2660 0.2411 0.5008; 0.2345 0.5102 0.2487; 0.2340 0.5073 0.7512; 0.2681 0.7420 0.9996; 0.2684 0.7423 0.5001; 0.5170 0.0088 0.0002; 0.5172 0.0096 0.4995; 0.4834 0.2423 0.2499; 0.4838 0.2398 0.7497; 0.5137 0.5068 0.0005; 0.5160 0.5085 0.5002; 0.4833 0.7429 0.2505; 0.4837 0.7416 0.7497; 0.7348 0.0114 0.2490; 0.7339 0.0092 0.7485; 0.7650 0.2435 0.0009; 0.7666 0.2410 0.5005; 0.7334 0.5089 0.2518; 0.7329 0.5071 0.7495; 0.7577 0.7347 0.0016; 0.7652 0.7420 0.5006", "O": "0.1377 0.1521 0.1316; 0.1171 0.1461 0.3773; 0.1323 0.1436 0.6241; 0.1260 0.1555 0.8703; 0.0654 0.4149 0.1829; 0.1846 0.4104 0.4299; 0.0662 0.4114 0.6800; 0.1857 0.4146 0.9344; 0.1331 0.6480 0.1239; 0.1183 0.6457 0.3749; 0.1337 0.6442 0.6231; 0.1136 0.6448 0.8729; 0.0710 0.9099 0.1991; 0.1876 0.9136 0.4387; 0.0642 0.9097 0.6850; 0.1909 0.9055 0.9247; 0.3843 0.1057 0.1249; 0.3683 0.1065 0.3760; 0.3838 0.1051 0.6248; 0.3693 0.1030 0.8752; 0.3184 0.3425 0.1806; 0.4341 0.3398 0.4317; 0.3154 0.3387 0.6820; 0.4340 0.3392 0.9296; 0.3841 0.6059 0.1256; 0.3674 0.6058 0.3750; 0.3832 0.6044 0.6252; 0.3660 0.6054 0.8748; 0.3186 0.8414 0.1803; 0.4349 0.8405 0.4300; 0.3180 0.8389 0.6804; 0.4395 0.8374 0.9320; 0.6314 0.1465 0.1247; 0.6178 0.1456 0.3747; 0.6332 0.1452 0.6246; 0.6156 0.1434 0.8749; 0.5664 0.4111 0.1807; 0.6840 0.4109 0.4313; 0.5655 0.4099 0.6809; 0.6831 0.4118 0.9308; 0.6321 0.6450 0.1264; 0.6165 0.6461 0.3762; 0.6335 0.6445 0.6263; 0.6145 0.6431 0.8761; 0.5695 0.9098 0.1803; 0.6852 0.9110 0.4304; 0.5670 0.9101 0.6797; 0.6908 0.9098 0.9307; 0.8755 0.1165 0.1328; 0.8680 0.1047 0.3776; 0.8834 0.1046 0.6250; 0.8607 0.1127 0.8708; 0.8175 0.3463 0.1804; 0.9335 0.3399 0.4314; 0.8163 0.3400 0.6799; 0.9348 0.3407 0.9313; 0.8819 0.6087 0.1227; 0.8666 0.6061 0.3739; 0.8830 0.6021 0.6213; 0.8648 0.6071 0.8725; 0.8223 0.8459 0.1715; 0.9344 0.8371 0.4348; 0.8174 0.8375 0.6835", "F": "0.9342 0.8259 0.9251"}}, "notes_on_the_results": {"doubts": ["In r²SCAN, the tetragonal phase distorted past our own limits for counting it as that phase. It ended 0.30 Å rms from the pure tetragonal phase, with 0 atoms over 0.7 Å from its sites, and 32% of the way to the antipolar phase."]}, "run_times": ["one phase's search with PET-MAD, and its r²SCAN+rVV10 relaxations in our DFT code, 10 runs (96 atoms): 636 to 2,374 s each on 8 vCPUs (AMD EPYC, Intel Xeon).", "tighter r²SCAN+rVV10 relaxations of the phases in our DFT code, 5 runs (96 atoms): 65 to 283 s each on 8 vCPUs (AMD EPYC, Intel Xeon).", "r²SCAN+rVV10 single points in our DFT code, with a search for lower electronic states and Bader charges (96 atoms): 6,074 s on 8 vCPUs (Intel Xeon).", "the phases, bands and saddle relaxed again in r²SCAN, in our DFT code, with steps from PET-MAD (96 atoms): 2,989 s on 8 vCPUs (Intel Xeon).", "tighter r²SCAN relaxations of the phases in our DFT code (96 atoms): 203 s on 8 vCPUs (AMD EPYC).", "r²SCAN single points in our DFT code, with a search for lower electronic states (96 atoms): 2,064 s on 8 vCPUs (Intel Xeon).", "the phases, bands and saddle relaxed again in PBEsol, in our DFT code, with steps from PET-MAD (96 atoms): 2,288 s on 8 vCPUs (Intel Xeon).", "tighter PBEsol relaxations of the phases in our DFT code (96 atoms): 917 s on 8 vCPUs (Intel Xeon).", "PBEsol single points in our DFT code, with a search for lower electronic states (96 atoms): 605 s on 8 vCPUs (Intel Xeon).", "the phases, bands and saddle relaxed again in LDA, in our DFT code, with steps from PET-MAD (96 atoms): 2,234 s on 8 vCPUs (Intel Xeon).", "tighter LDA relaxations of the phases in our DFT code (96 atoms): 388 s on 8 vCPUs (Intel Xeon).", "LDA single points in our DFT code, with a search for lower electronic states (96 atoms): 675 s on 8 vCPUs (AMD EPYC 9755).", "HSE06 single points in our DFT code, with a search for lower electronic states (96 atoms): 5,640 s on 16 vCPUs (Intel Xeon).", "r²SCAN+rVV10 single points in our DFT code, with a search for lower electronic states (96 atoms): 400 s on 8 vCPUs (AMD EPYC).", "HSE06 single points in our DFT code, with a search for lower electronic states (96 atoms): 92 s on one H100."]}